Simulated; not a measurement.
{"formula": "Pd6Cu2Ga", "space_group": "Fmmm", "property": "optical response and colour of a metal", "method": {"name": "r²SCAN", "program": "dft", "known_error": "In our tests on 21 metals, its reflectance near 633 nm missed the measured one by 4 percentage points in the median, but by 19 to 28 in copper, TiN and AuAl₂, and in an earlier test by 38 in VN."}, "notes": ["The spectrum is that of independent particles, without local fields or spin–orbit coupling. The free electrons' damping isn't calculated, but taken as 0.1 eV. The transitions between bands are smeared by 0.1 eV, and their lifetimes, which would smooth peaks and dips, are left out.", "A reflectance is a flat surface's at normal incidence, and the colour is that of its mirror reflection in daylight. They and ε are means over polarisations. The film is free-standing and has that mean ε, and the sunlight is AM1.5G. The sphere is far smaller than the wavelength, and a value for a range is a mean over photon energy.", "r²SCAN puts the filled d bands of Cu too high, so any transitions from them begin too low, in a true metal by some tenths of an eV.", "The lowest plasmon is taken as the first energy at which ε₁ rises through zero with an ε₂ under 2, or under 5 if that zero is sharp."], "structure": {"cell": {"a": 4.053, "b": 10.286, "c": 12.094}, "sites": [["Pd", "8h", 0, 0.3478, 0], ["Pd", "16m", 0, 0.1574, 0.1648], ["Cu", "8i", 0, 0, 0.3275], ["Ga", "4a", 0, 0, 0]], "relaxed_in": "r²SCAN", "starting_structure": "a calculated one from the Alexandria database"}, "values": {"unscreened_plasma_energy_of_free_electrons_eV": 5.85, "least_unscreened_plasma_energy_over_polarisations_eV": 5.66, "polarisation_of_plasmon_and_onset": "none, as they are those of the mean ε", "lowest_plasmon_eV": null, "interband_onset_eV": null, "reflectance_percent": {"450 nm": 54, "550 nm": 59, "633 nm": 63, "650 nm": 64}, "permittivity_at_633_nm": {"ε1": -8.9, "ε2": 16}, "interband_ε2": {"0.5 eV": 48, "0.75 eV": 35, "1 eV": 31, "1.25 eV": 28, "1.5 eV": 24, "2 eV": 16, "3 eV": 9.7, "5 eV": 5.5}, "plasmonic_quality_−ε1/ε2_at_633_nm": 0.55, "colour_CIELAB": {"L*": 82, "a*": 1, "b*": 5, "C*": 6}, "sunlight_absorbed_by_an_opaque_piece_percent": 34, "daylight_through_a_10_nm_film_percent": 29, "width_of_hyperbolic_range_eV": 0.0, "absorption_of_a_small_sphere_in_water_um2_per_um3": {"400 to 700 nm": 21, "700 to 1350 nm": 4.6}, "mean_interband_ε2_from_800_to_2500_nm": 32}, "ground_state": {"method": "r²SCAN", "program": "dft", "energy_above_hull_meV_per_atom": 0, "magnetic_order": "none"}, "notes_on_the_results": {"notes": ["The free electrons' plasma energy is 5.85 eV (6.0 along a, 5.7 along b and 5.9 along c). The mean ε₁ first rises through zero at 7.29 eV, but with an ε₂ of 3.0 that is too damped to count as a plasmon. With such a loss a zero counts only if its width is under a fifth of its energy, and this one's width is 4.33 eV. The mean ε has no plasmon up to 24 eV.", "The mean ε₂ of the transitions between bands is already over 1 at 0.3 eV, the lowest energy that is looked at, so no onset is given.", "The absorption of a small sphere of it in water has no strong, clear peak between 0.5 and 5 eV, but rises to 77 μm² per μm³ by 5 eV. The sphere's plasmon needs ε₁ near −3.5 and a small ε₂.", "From 7.00 eV to 7.40 eV, ε₁ is negative for one polarisation and positive for another. But to count as hyperbolic it has to be larger in size than ε₂ in both, and no such range is 0.05 eV wide. Within that stretch it comes nearest at 7.26 eV, where ε is −0.12 + 3.1i along a, 0.21 + 3.0i along b and −0.21 + 3.0i along c."]}, "run_times": {"this_property": ["r²SCAN single point with independent-particle optics (9 atoms, 648 k-points, 152 bands, k·p interpolation between the k-points): 4.1 min on 4 vCPUs (AMD EPYC)."]}}